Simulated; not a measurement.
{"formula": "CsIn3Br8", "space_group": "P-3m1", "property": "refractive index and optical absorption", "method": {"name": "r²SCAN+rVV10 by independent particles, moved to HSE06's gap, without excitons, local fields, phonons or spin–orbit coupling", "program": "dft", "known_error": "In our tests on 54 crystals with direct gaps over 1.2 eV, it missed the refractive index measured below the gap by 3% on average, while Abbe numbers were about a quarter too high, and absorption near the edge was often only half the measured."}, "notes": ["The onsets share the error of HSE06's gap. In our tests on 31 oxides and halides of Zn, Cd, Ga, In, Ge, Sn or Sb, HSE06's gap was nearly always narrower than the measured one, by 0.55 eV on average.", "The remaining notes are on the crystal's structure and ground state.", "The gap of a halide in r²SCAN+rVV10 is typically 25 to 35% too narrow, by our tests."], "structure": {"cell": {"a": 7.894, "c": 10.451}, "sites": [["Cs", "1a", 0, 0, 0], ["In", "1b", 0, 0, 0.5], ["In", "2d", "1/3", "2/3", 0.1897], ["Br", "2d", "1/3", "2/3", 0.9504], ["Br", "6i", 0.1613, 0.8387, 0.2781]], "relaxed_in": "r²SCAN+rVV10", "starting_structure": "a calculated one from the Alexandria database"}, "values": {"refractive_index_at_long_wavelengths": 1.78, "electronic_permittivity": 3.16, "refractive_index_at_589_nm": 1.87, "refractive_index_at_589_nm_by_polarisation": {"across c": 1.83, "along c": 1.94}, "birefringence_at_long_wavelengths": 0.074, "birefringence_at_589_nm": 0.107, "abbe_number": 10, "onset_of_direct_absorption_at_1_per_μm_eV": 3.03, "onset_above_band_gap_eV": 0.34, "onset_of_direct_absorption_at_10_per_μm_eV": 3.55, "direct_absorption_at_589_nm_per_μm": 0, "efficiency_of_an_ideal_solar_cell_0.5_μm_thick_by_direct_absorption_percent": 3.7}, "ground_state": {"method": "r²SCAN+rVV10", "program": "dft", "energy_above_hull_meV_per_atom": 106, "magnetic_order": "none"}, "notes_on_the_results": {"notes": ["Every transition is moved up by 0.47 eV, which makes the least direct gap 3.01 eV, as in HSE06. The band gap in HSE06 is 2.69 eV, and without phonons nothing is absorbed between the two.", "The transition across r²SCAN+rVV10's least direct gap, at A, is allowed: its Kane energy 2|p|²/m is 1.85 eV, as a mean over polarisations (0.00 across c and 5.6 along c).", "Some polarisation reaches 1 per μm at 3.01 eV, and at 3.49 eV all of them do, a spread of 0.48 eV. By axis, it is first reached at 3.49 eV across c and 3.01 eV along c.", "Up to 10 eV, the mean ε₂, smoothed by 0.1 eV, has 5 peaks, of which the lowest in energy and the most prominent are 2.8 at 3.7 eV, 3.4 at 5.2 eV, 2.8 at 6.5 eV and 2.8 at 8.5 eV.", "Sunlight (AM1.5G) offers 4.1 mA/cm² above the band gap of 2.69 eV, of which a film 500 nm thick on a mirror, with no reflection at its front, absorbs 1.7 by direct transitions. With only the radiative loss of a perfect absorber with that gap, a film's efficiency would be 3.7%. With so indirect a gap a real film also absorbs with a phonon's help, as silicon does, and could be far more efficient."]}, "run_times": {"this_property": ["HSE06 single point with band energies (12 atoms, 18 k-points, bands at 2 k-points): 32 s on 16 vCPUs (Intel Xeon).", "r²SCAN+rVV10 single point with independent-particle optics (12 atoms, 36 k-points, 144 bands, k·p interpolation between the k-points): 82 s on 4 vCPUs (Intel Xeon).", "r²SCAN+rVV10 single point with independent-particle optics (12 atoms, 36 k-points, 1 k-point for the optics, 35 empty bands): 40 s on 4 vCPUs (Intel Xeon).", "Together these used 17 vCPU-minutes."]}}